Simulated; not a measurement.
{"formula": "Na2NiSe2", "space_group": "Cmc2_1", "property": "orbital make-up of the electronic states", "method": {"name": "r²SCAN, with Löwdin's projections of the states", "program": "our DFT code", "known_error": "In our tests on 61 crystals, our DFT code and VASP agreed within 0.05 eV on a centre and 1 point on a share nine times in ten, but another choice of orbitals often changes a share by 10 to 60% of itself, and typically moves a centre by 0.1 eV, or by 0.3 for an early metal's d and 0.7 for a metal's p."}, "notes": ["Our DFT code projects the states on free atoms' orbitals, made orthogonal by Löwdin's method, and our own script averages over energy, so counts and shares are approximate.", "A shell's centre is the mean energy of the middle 80% of its filled states, over all its element's atoms, and its marks are the means around their 10% and 90% points. Its count includes its share of the bonds, so a formally empty shell has one too.", "Energies are from the valence-band top, and states are counted down to −12 eV, or −17 for Se 4p. A shell may have gaps between its marks, so its centre is a mean and needn't be a level. Weight in a distant band can pull a mark far out, and the centre too.", "The shares of the highest filled and the lowest empty state are means over any states that are degenerate with them. Those within 0.3 eV can differ, since a flatter band nearby can outweigh that state.", "The rest of the states lies in shells that aren't named, such as most elements' outer s, or in no orbital, as between the atoms. Most metals' empty p shells aren't projected on, so their neighbours' counts and shares take in part of that weight.", "These states are calculated without spin–orbit coupling, which would split Se 4p."], "structure": {"cell": {"a": 3.518, "b": 10.75, "c": 11.211}, "sites": [["Na", "4a", 0, 0.0661, 0], ["Na", "4a", 0, 0.3246, 0.2161], ["Ni", "4a", 0, 0.3672, 0.8747], ["Se", "4a", 0, 0.0499, 0.2613], ["Se", "4a", 0, 0.2151, 0.4887]], "relaxed_in": "r²SCAN", "starting_structure": "a calculated one, made by putting other elements into a structure from the Materials Project or the Crystallography Open Database and relaxing it with the learned potential PET-OMat"}, "values": {"filled_shells": {"Ni 3d": {"electrons_per_atom": 8.8, "centre_eV": -1.31, "lower_mark_eV": -3.4, "upper_mark_eV": -0.4}, "Se 4p": {"electrons_per_atom": 4.9, "centre_eV": -2.91, "lower_mark_eV": -4.7, "upper_mark_eV": -0.9}}, "shares_within_0.3_eV_of_the_valence_band_top_percent": {"Ni 3d": 68, "Se 4p": 30, "the rest": 3}, "shares_within_0.3_eV_of_the_conduction_band_bottom_percent": {"Ni 3d": 47, "Se 4p": 38, "the rest": 15}, "shares_of_the_highest_filled_state_percent": {"Ni 3d": 58, "Se 4p": 41, "the rest": 1}, "shares_of_the_lowest_empty_state_percent": {"Ni 3d": 51, "Se 4p": 31, "the rest": 18}}, "ground_state": {"method": "r²SCAN", "program": "our DFT code", "energy_above_hull_meV_per_atom": 19, "magnetic_order": "none"}, "notes_on_the_results": {"notes": ["The remaining notes are on the crystal's structure and ground state.", "At its size, the gap in r²SCAN is typically 20 to 40% too narrow, by our tests, and can be under half the real one."]}, "run_times": {"this_property": ["Our DFT code, r²SCAN single point with density of states (10 atoms, 243 k-points, 1,445-point k-mesh for the density of states): 85 s on 16 vCPUs (Intel Xeon)."]}}